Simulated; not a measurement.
{"formula": "K2UO4", "space_group": "I4/mmm", "property": "point defect", "of": {"defect": "interstitial K"}, "method": {"name": "r²SCAN supercell at one k-point, searched from several starting structures in PBEsol, relaxed in VASP, given its energies by single points in our DFT code, corrected for its size, and set against HSE06's band edges", "program": "VASP 6.6.1 for the supercells' structures, with our DFT code for their energies, our DFT code for the band edges and the permittivity, and pydefect 0.10.1 for the correction", "known_error": "This sort of defect wasn't checked systematically, but donors' levels deeper than 0.1 eV were 0.4 eV from measured ones on average, and anion vacancies' 0.6 eV; formation energies were 0.5 eV off for Schottky and Frenkel pairs, nearly all in halides, and a like calculation of neutral oxygen vacancies was 0.8 eV off. All those tests but the oxygen vacancies' had VASP's energies for the supercells, and not our DFT code's. The cells weren't relaxed again in our DFT code, which would usually change the energies only slightly. A capture's relaxation and emission peak are more sensitive to that."}, "notes": ["Charges from +1 to −1 were calculated, in a supercell of 49 atoms whose images lie 9.5 Å apart. There, at one mean-value k-point, away from Γ, VASP relaxed six defect structures with PBEsol, and then, with r²SCAN, the best at each charge that the defect held. A relaxation stops, often at its first step in the second functional, once it is predicted to gain under 4 meV more in the first or 8 meV in the second, and that gain is counted. One that runs out of steps may have up to 50 meV left. The size correction (after Kumagai and Oba) uses a static permittivity of 6.1 to 14.8 by axis.", "Only its likeliest places were calculated, so a lower one may have been missed. Only the nearest neighbours are listed, so longer bonds may be left out. HSE06 often makes so wide a gap too narrow, by a few tenths of an eV or, in the widest, by over 2 eV, so levels may lie further from one edge or both than is given, and one just inside the true gap may be missed. The edges' error also passes into the formation energies of charged states, and of those with a shallow or localised carrier.", "The remaining notes are on the crystal's structure and ground state.", "Where empty 5f levels set the gap, that in r²SCAN can be far narrower than a hybrid functional's, and we haven't tested it against measurement.", "With spin–orbit coupling a gap in r²SCAN is usually too narrow, so it needn't be nearer the real one than the gap without."], "caution": "Some of these results are doubtful; see the notes after them.", "values": {"host_band_gap_eV": 3.92, "stable_charges": [1, 0], "transition_levels": [{"charges": "+1/0", "above_valence_band_eV": 2.81, "below_conduction_band_eV": 1.11}], "formation_energy_with_fermi_level_at_valence_band_top_eV": {"+1": -2.3, "0": 0.51}, "formation_energy_with_fermi_level_in_mid_gap_eV": -0.34, "growth_for_these_energies": {"favours_the_defect": "most", "chemical_potentials_from_elements_at_0_K_eV": {"K": -0.78}, "in_equilibrium_with": ["solid K₄UO₅ from the Materials Project", "solid KUO₃ from the Materials Project"]}, "opposite_growth": {"chemical_potentials_from_elements_at_0_K_eV": {"K": -2.51}, "in_equilibrium_with": ["O₂ gas at 1000 K and 1 bar", "solid K₂U₂O₇ from the Materials Project"], "adds_to_formation_energy_eV": 1.73}, "unpaired_electrons": {"+1": 0, "0": 1}, "capture_of_a_carrier": {"charge_before": 0, "captures": "hole", "zero_phonon_line_eV": 2.81, "relaxation_energy_eV": 0.35, "mean_phonon_energy_meV": null, "huang_rhys_factor": null, "classical_barrier_to_nonradiative_capture_eV": null, "emission_peak_if_radiative_eV": 2.46, "emission_width_at_300_K_eV": null}}, "structure": {"cell": {"a": 4.34, "c": 13.2}, "sites": [["K", "4e", 0, 0, 0.3491], ["U", "2a", 0, 0, 0], ["O", "4c", 0, 0.5, 0], ["O", "4e", 0, 0, 0.146]], "relaxed_in": "r²SCAN", "starting_structure": "a measured one from the Crystallography Open Database"}, "ground_state": {"method": "r²SCAN", "program": "our DFT code", "energy_above_hull_meV_per_atom": 0, "magnetic_order": "none"}, "notes_on_the_results": {"notes": ["Aligned by the mean electrostatic potential, HSE06's valence-band top lies 0.82 eV below r²SCAN's, and its conduction-band bottom 0.86 eV above r²SCAN's, whose gap is 2.24 eV with the supercell's settings. These values leave out spin–orbit coupling, which narrows the ground state's gap by 0.57 eV. Unless it is said below, a deep level stays put while those edges move, so its depth changes by that edge's shift.", "The formation energies and levels are from single points in our DFT code with r²SCAN, at the same k-point, on the structures that VASP relaxed: the perfect cell's and the defect's at charges of +1 and 0. The elements' energies are our DFT code's too, as the chemical potentials are. The structures, the spins, the orbitals that decide which states count and the relaxation that follows a capture are VASP's. So are r²SCAN's own gap and band edges above, and the energy by which the perfect crystal traps a carrier, which therefore compares only roughly with the energies here.", "At a charge of +1, it has 6 O at 2.63 to 2.97 Å and 4 K at 2.96 Å. At a charge of 0, with one unpaired electron and 76% of the atoms' spin on four U, it has 6 O at 2.63 to 2.95 Å and 4 K at 2.94 to 2.98 Å.", "From its element at 0 K, whatever else that would form, it costs 0.78 eV less.", "At a charge of 0 the defect can capture a hole from the valence-band top, which frees 2.81 eV. The atoms then move, by 0.4 amu^½ Å in mass-weighted distance, and give 0.35 eV to phonons, so the emission peaks at 2.46 eV. Of that relaxation, 0.29 eV is the correction for the cell's size, mostly for the ions' polarisation beyond it. The motion and its forces are only those within the cell. They relax too little within the cell for the phonons' energy to be told from noise, so the band's width isn't given. As it came, that energy is 84 meV, for a Huang–Rhys factor of 4.2, which is only for information. The two states' parabolas cross 4.3 eV up, which is the classical barrier to capture without light. Any error in HSE06's gap passes into these energies. With so little relaxation the barrier can't be told from noise either. The hole is taken from its band's edge, though by this method it first traps itself in this crystal, by 0.36 eV, which would lower the zero-phonon line by as much. In our tests in GaN, this method's emission peaks were 0.15 to 0.9 eV too low.", "Much of the conduction-band bottom lies on U, whose 5f levels r²SCAN misplaces, so the defect's levels are less sure than usual.", "O₂ is taken as no richer than at 1000 K and 1 bar, and all else is at 0 K. With the Fermi level less than 2.30 eV above the valence-band top its energy is below zero, so it would form until it had pushed the Fermi level back."]}, "run_times": {"this_property": ["Our DFT code, r²SCAN single point, 4 runs: from 5 s (7 atoms, 72 k-points) to 2.2 min (50 atoms, 1 k-point, spin-polarised) on 4 vCPUs, summing to 4.1 min.", "Our DFT code, HSE06 single point (7 atoms, 72 k-points): 16 s on 16 vCPUs (AMD EPYC).", "Our DFT code, r²SCAN single point with band energies (7 atoms, 147 k-points, bands at 4 k-points): 8 s on 4 vCPUs (AMD EPYC).", "Our DFT code, r²SCAN DFPT Γ-point phonons, permittivity and Born charges with their ground state (7 atoms, 147 k-points, 256-point k-mesh for the field's response in a reduced basis, 576-point k-mesh for the sum of the electric susceptibility): 1.9 min on 16 vCPUs (AMD EPYC).", "pydefect, finite-size charge corrections, 8 runs: 2 to 3 s each on 4 vCPUs, summing to 20 s.", "Its runs, timed or not, include those on the perfect crystal, and any on an element, but not those behind its hull of competing phases."]}}